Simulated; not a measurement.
{"formula": "Sr3ZnPdO6", "space_group": "R-3c", "property": "point defect", "of": {"defect": "interstitial O"}, "method": {"name": "HSE06 supercell at one k-point, with the atoms held where r²SCAN left them after a search in PBEsol, and corrected for its size", "program": "VASP 6.6.1, with our DFT code for the band gap and the permittivities, and pydefect 0.10.1 for the correction"}, "notes": ["Charges from +2 to −2 were calculated, in a supercell of 66 atoms whose images lie 9.6 Å apart. There, at one mean-value k-point, away from Γ, VASP relaxed 15 defect structures with PBEsol, and then, with r²SCAN, the best at each charge that the defect held. A relaxation stops, often at its first step in the second functional, once it is predicted to gain under 4 meV more in the first or 8 meV in the second, and that gain is counted. One that runs out of steps may have up to 50 meV left. The size correction (after Kumagai and Oba) uses a static permittivity of 13.1 to 14.1 by axis.", "Each charge's spin was chosen at a k-point that splits degenerate levels, and in PBEsol unless another came close there, so a higher one may be the true one. Only its likeliest places were calculated, so a lower one may have been missed. Only the nearest neighbours are listed, so longer bonds may be left out.", "In such a compound of Pd, HSE06's gap may be too wide as well as too narrow, and the levels' depths err with it.", "The remaining notes are on the crystal's structure and ground state.", "The gap of an oxide of Zn, Cd, In or tetravalent Sn in r²SCAN is often half the real one."], "caution": "Some of these results are doubtful; see the notes after them.", "values": {"host_band_gap_eV": 3.83, "stable_charges": [1, 0, -2], "transition_levels": [{"charges": "+1/0", "above_valence_band_eV": 0.62, "below_conduction_band_eV": 3.2}, {"charges": "0/-2", "above_valence_band_eV": 2.72, "below_conduction_band_eV": 1.11}]}, "structure": {"cell": {"a": 9.607, "c": 11.12}, "sites": [["Sr", "18e", 0.3658, 0, 0.25], ["Zn", "6a", 0, 0, 0.25], ["Pd", "6b", 0, 0, 0], ["O", "36f", 0.0211, 0.1731, 0.3871]], "relaxed_in": "r²SCAN", "starting_structure": "a guess, made by putting other elements into another crystal's structure, and relaxing or resizing it with learned potentials"}, "ground_state": {"method": "r²SCAN", "program": "our DFT code", "energy_above_hull_meV_per_atom": 0, "magnetic_order": "none"}, "notes_on_the_results": {"notes": ["VASP then ran HSE06 on four of the defect's structures and on the perfect cell, with the atoms held. Those are the states that were stable in r²SCAN or might become so, and the hybrid hasn't tested any other charge. The valence-band top is the perfect cell's highest level, moved by r²SCAN's step from its k-point to the true top, and the gap of 3.8 eV is HSE06's by our DFT code.", "As the Fermi level rises through the gap, the defect's charge goes from +1 to 0, then −2. (+1/0) lies 0.62 eV above the valence-band top and 3.20 eV below the conduction-band bottom. (0/−2) lies 2.72 eV above the valence-band top and 1.11 eV below the conduction-band bottom. It takes more than one electron at once (negative U), and there the charge −1 lies 0.11 eV higher.", "Counting from the valence-band top, the study from r²SCAN's energies, in the same gap, has (+1/0) at 0.94 eV; (0/−1) at 2.63 eV; (−1/−2) at 2.72 eV.", "At a charge of −2, it has 1 Zn at 1.88 Å and 3 Sr at 2.24 to 2.58 Å. At a charge of 0, it has 1 O at 1.47 Å. At a charge of +1, with one unpaired electron and 59% of the atoms' spin on one O, it has 1 O at 1.45 Å.", "At a charge of +1, HSE06 leaves a force of 1.3 eV/Å, net of any in the perfect cell, on an atom, so that state might gain up to some tenths of an eV by relaxing."], "on_the_method": {"known_error": "This sort of defect wasn't checked systematically, but donors' levels deeper than 0.1 eV were 0.3 eV from measured ones on average, and anion vacancies' 0.5 eV."}}, "run_times": {"this_property": ["Our DFT code, r²SCAN single point (22 atoms, 32 k-points): 18 s on 4 vCPUs (Intel Xeon).", "Our DFT code, HSE06 single point with band energies (22 atoms, 32 k-points, bands at 1 k-point): 82 s on 16 vCPUs (Intel Xeon).", "Our DFT code, r²SCAN single point with band energies (22 atoms, 80 k-points, bands at 4 k-points): 24 s on 4 vCPUs (Intel Xeon).", "Our DFT code, r²SCAN DFPT Γ-point phonons, permittivity and Born charges with their ground state (22 atoms, 54 k-points, further k-points of its own for the field's response): 45 s on 16 vCPUs (AMD EPYC).", "pydefect, finite-size charge corrections, 17 runs: 2 to 4 s each on 4 vCPUs, summing to 48 s.", "Its runs, timed or not, include those on the perfect crystal, and the semilocal search for the defect's structures."]}}